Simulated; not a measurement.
{"formula": "Sc4Rh2Pd", "space_group": "R-3m", "property": "relaxed structure and formation energy", "method": {"name": "r²SCAN", "program": "dft", "known_error": "On alloys and other crystals with few anions or none in our tests, it missed measured formation enthalpies by 0.05 eV per atom and volumes by 1.5% on average. Its competing phases and elements may have used any of our builds. Put on one zero, their energies agreed within 0.13 meV per atom in nine of ten, but about one magnetic run in fifty ended in another state."}, "notes": ["A learned potential took the relaxation's first steps, and DFT finished it. No distortion of lower symmetry was looked for, except any that an order of spins or orbitals brings, so the crystal may be unstable against one.", "The hull is built from a list of measured and predicted phases of these elements, in the same method. Most of those were relaxed by a learned potential and then loosely by DFT, which in a few left the potential's cell as it was.", "In our tests the cohesive energies of 22 transition metals missed by 0.4 eV per atom on average, and a compound carries its elements' errors in proportion.", "The states at the Fermi level are averaged over about 0.1 eV.", "A label such as Sc1 counts that element's sites, in the structure's order.", "The formation energy is relative to hcp Sc (ferromagnetic in r²SCAN, unlike the real metal; the moments lower that metal by about 40 meV per Sc atom), fcc Rh and fcc Pd (ferromagnetic in r²SCAN, unlike the real metal; the moments lower that metal by about 10 meV per Pd atom).", "Our list of phases has no other structure of this formula, so none was compared."], "structure": {"cell": {"a": 4.541, "c": 22.188}, "sites": [["Sc", "6c", 0, 0, 0.1279], ["Sc", "6c", 0, 0, 0.3793], ["Rh", "6c", 0, 0, 0.2522], ["Pd", "3a", 0, 0, 0]], "relaxed_in": "r²SCAN", "before_relaxation": {"source": "a calculated one from the Alexandria database", "space_group": "R-3m", "cell": {"a": 4.566, "c": 22.261}, "sites": [["Sc", "6c", 0, 0, 0.128], ["Sc", "6c", 0, 0, 0.3791], ["Rh", "6c", 0, 0, 0.2517], ["Pd", "3a", 0, 0, 0]]}}, "values": {"formation_energy_eV_per_atom": -0.861, "energy_above_hull_meV_per_atom": 36, "cohesive_energy_eV_per_atom": 5.3, "band_gap_eV": 0.0, "states_at_fermi_level_per_eV_per_atom": 0.51, "unenhanced_sommerfeld_coefficient_mJ_per_K2_per_mol_of_atoms": 1.21, "density_g_per_cm3": 6.19, "volume_Å3_per_atom": 18.87, "magnetic_order": "none", "dimensions_of_bonding": 3, "is_polar": false, "nearest_neighbours_Å": {"Sc–Rh": 2.74, "Sc–Pd": 2.81}, "neighbours": {"Sc1": "4 Rh (1 at 2.76 and 3 at 2.82 Å), 1 Pd at 2.84 Å and 6 Sc (3 at 3.14 and 3 at 3.19 Å)", "Sc2": "4 Rh (3 at 2.74 and 1 at 2.82 Å), 3 Pd at 2.81 Å and 6 Sc (3 at 3.19 and 3 at 3.32 Å)", "Rh": "8 Sc (3 at 2.74, 1 at 2.76 and 4 at 2.82 Å) and 3 Pd at 3.18 Å", "Pd": "8 Sc (6 at 2.81 and 2 at 2.84 Å) and 6 Rh at 3.18 Å"}, "lowest_mixture_of_other_formulas": [{"formula": "ScRh", "space_group": "Pm-3m", "share_of_atoms": 0.571, "formation_energy_eV_per_atom": -1.075, "structure_is_from": "the Materials Project"}, {"formula": "Sc2Pd", "space_group": "Fd-3m", "share_of_atoms": 0.429, "formation_energy_eV_per_atom": -0.662, "structure_is_from": "the Materials Project"}], "energy_above_that_mixture_meV_per_atom": 36}, "notes_on_the_results": {"notes": ["No lower state came from starting with parallel spins."]}, "run_times": {"relaxation_and_ground_state": ["The learned potential PET-MAD, first guess at the structure, which DFT may not use (7 atoms): 14 s on 4 vCPUs (AMD EPYC).", "r²SCAN single point, 5 runs (7 atoms): from 7 s (256 k-points, light settings) to 13 s (864 k-points) on 4 vCPUs (AMD EPYC), summing to 47 s.", "r²SCAN relaxation (7 atoms, 256 k-points, 5 steps): 8 s on 4 vCPUs (AMD EPYC).", "r²SCAN single point with band energies (7 atoms, 392 k-points, bands at 180 k-points): 11 s on 4 vCPUs (AMD EPYC).", "Together these used 5.3 vCPU-minutes."]}}